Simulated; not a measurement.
{"material": "amorphous Ti₀.₇Ta₀.₃O₁.₅₆N₀.₃₉ on 4H-SiC", "family": "amorphous insulators on GaN and silicon carbide", "design": {"channel": "4H-SiC", "host": "Ti", "guest": "Ta", "share": 0.3, "nitrogen": 0.2}, "what": "one cell of amorphous Ti₀.₇Ta₀.₃O₁.₅₆N₀.₃₉", "formula": "Ta11Ti26N15O57", "method": "Quenched from the melt with the learned potential PET-MAD, which also gave the vibrations, and relaxed with its cell in r²SCAN (our DFT code). The gap with vibrations is from one snapshot, so its difference from the gap at rest is noisy. A gap is at Γ. It passes over one filled level for every 20 anions, and up to as many empty ones that are spread over fewer than ten atoms. The number of empty levels that are passed over is 0 in r²SCAN, 0 in HSE06, and in dielectric-dependent PBE0 0 at rest and 1 in the snapshot. So those four gaps may not all end on the same level. With no empty level passed over in each, and the same filled ones, the gaps would be 2.69, 3.65, 4.10 and 3.62 eV. Our DFT code is version 0.2.0, and VASP is version 6.6.1, in our patched build r10. PET-MAD gives forces in two ways, as the gradient of its energy and by a quicker direct prediction, which needn't agree with it. This cell was quenched with the gradient, and the glasses in the method's own check against measurements with the direct forces. The optical permittivity is from r²SCAN in VASP.", "check_against_measurements": {"summary": "Barriers for holes were compared with 18 photoemission values from three groups, mostly of simple oxides on GaN. A change of insulator within one group's values was 0.63 eV off, against 1.03 eV for predicting no change, but among the metal oxides alone it was hardly better than predicting no change. Barriers for electrons failed the same check (1.6 eV off, no better than no change), and oxynitrides, the interface's own dipole and the other properties are unchecked.", "properties": {"barrier for holes": {"bar": "missed, with an error in a change of 0.63 eV, where 0.5 was allowed and predicting no change gives 1.03", "least_change_taken_as_resolved": "0.65 eV"}}, "failed": {"barrier for electrons": "an error in a change of 1.63 eV, against a bar of 0.50 and 1.60 for predicting no change"}}, "known_limit": "Against 12 measured cases on GaN and SiC, ten of this method's conduction edges were within about 0.8 eV, as often high as low. MgO's was about 3 eV too low, and that of an oxide of Al and Ti 1.5 eV too high. So a change in the barrier for electrons between insulators was no better than predicting none.", "caveats": ["By our own rule, a cell is partly crystallised if its cations' strongest Bragg peak is over half a perfect crystal's. Glassy ones have 0.15 to 0.4 of it, and some lie between.", "The hybrid's gaps of these glasses can miss those of real films by about 2 eV either way. Silica's is 9.9 eV against a measured 8.9 (Afanas'ev and Stesmans, 2000), and MgO's barriers on GaN are 2.3 eV for holes and 0.1 for electrons, against a measured 1.2 and 2.8 (Supardan and colleagues, 2019)."], "quench_ps": 14.1, "partly_crystallised": false, "density_g_cm3": 4.371, "optical_permittivity_zz": 4.681, "gap_ev": {"r2scan": 2.685, "hse06": 3.649, "dielectric_dependent_pbe0": 4.099, "dielectric_dependent_pbe0_with_vibrations": 3.704}, "cations": {"Ta": {"anions_around": 5.455, "median_bond_angstrom": 1.969}, "Ti": {"anions_around": 4.923, "median_bond_angstrom": 1.892}}, "largest_force_left_ev_angstrom": 0.022, "structure_from_learned_potential": {"lattice_angstrom": [[11.9, 0.0, 0.0], [0.0, 11.9, 0.0], [0.0, 0.0, 11.9]], "sites_fractional": [["Ti", 0.5741, 0.2887, 0.3536], ["O", 0.5833, 0.1749, 0.475], ["N", 0.3217, 0.5951, 0.0236], ["Ti", 0.2324, 0.8574, 0.1836], ["Ti", 0.2082, 0.126, 0.7358], ["Ti", 0.7026, 0.2908, 0.0931], ["O", 0.7722, 0.5773, 0.8627], ["Ti", 0.9797, 0.4887, 0.3482], ["Ti", 0.4079, 0.2026, 0.5563], ["O", 0.6572, 0.4327, 0.0521], ["Ta", 0.0325, 0.7625, 0.0744], ["N", 0.0815, 0.8553, 0.2231], ["O", 0.8979, 0.1281, 0.7491], ["Ta", 0.6491, 0.1282, 0.6157], ["Ti", 0.449, 0.2445, 0.9744], ["Ta", 0.6603, 0.0559, 0.9185], ["Ti", 0.8144, 0.7115, 0.2763], ["O", 0.3004, 1.0, 0.2192], ["Ti", 0.4314, 0.0418, 0.802], ["O", 0.368, 0.1713, 0.8579], ["O", 0.722, 0.7116, 0.4262], ["O", 0.1326, 0.0184, 0.3908], ["O", 0.9581, 0.9101, 0.0383], ["Ti", 0.3263, 0.2995, 0.1806], ["O", 0.9862, 0.4374, 0.4952], ["O", 0.771, 0.0747, 0.031], ["Ta", 0.0961, 0.3879, 0.8328], ["O", 0.6852, 0.7798, 0.218], ["O", 0.7572, 0.9348, 0.8659], ["N", 0.6097, 0.5316, 0.7244], ["N", 0.5082, 0.3729, 0.8519], ["O", 0.3832, 0.7665, 0.8511], ["O", 0.0111, 0.7272, 0.9158], ["O", 0.6058, 0.2067, 0.9954], ["Ti", 0.9162, 0.0431, 0.0866], ["O", 0.4396, 0.3192, 0.2945], ["O", 0.2767, 0.2103, 0.6333], ["N", 0.1972, 0.8043, 0.0391], ["O", 0.655, 0.2509, 0.2321], ["Ti", 0.3062, 0.8189, 0.7259], ["O", 0.5242, 0.5914, 0.9211], ["O", 0.0016, 0.3855, 0.2361], ["N", 0.0867, 0.5943, 0.3527], ["Ti", 0.2534, 0.0936, 0.3369], ["Ti", 0.9541, 0.0125, 0.6561], ["O", 0.8303, 0.5541, 0.3341], ["N", 0.8968, 0.8117, 0.3624], ["O", 0.1652, 0.7615, 0.7174], ["O", 0.4888, 0.1179, 0.6648], ["Ta", 0.7506, 0.6298, 0.7152], ["O", 0.5446, 0.9928, 0.216], ["O", 0.7761, 0.7795, 0.6299], ["Ta", 0.65, 0.467, 0.8937], ["O", 0.6346, 0.7419, 0.7684], ["O", 0.9265, 0.6363, 0.7055], ["Ti", 0.4905, 0.4291, 0.7025], ["N", 0.3019, 0.9804, 0.7532], ["O", 0.2298, 0.4435, 0.9002], ["O", 0.6851, 0.9351, 0.3974], ["O", 0.916, 0.0349, 0.2416], ["N", 0.3895, 0.5347, 0.7533], ["O", 0.9573, 0.8822, 0.7357], ["Ti", 0.3936, 0.4929, 0.916], ["N", 0.7897, 0.5252, 0.5885], ["O", 0.8502, 0.2888, 0.0974], ["O", 0.3938, 0.3749, 0.0395], ["O", 0.1798, 0.3336, 0.0973], ["O", 0.1326, 0.2338, 0.8174], ["Ti", 0.5923, 0.8672, 0.299], ["Ti", 0.3376, 0.7479, 0.0022], ["Ti", 0.821, 0.2579, 0.752], ["Ti", 0.4352, 0.0127, 0.1191], ["N", 0.3917, 0.1727, 0.1067], ["O", 0.2254, 0.226, 0.2778], ["Ta", 0.0159, 0.311, 0.0939], ["Ti", 0.0207, 0.7474, 0.7685], ["O", 0.1015, 0.6067, 0.0992], ["Ta", 0.2381, 0.5942, 0.3173], ["O", 0.5589, 0.5915, 0.5076], ["Ta", 0.7963, 0.866, 0.4884], ["O", 0.4023, 0.8568, 0.0958], ["O", 0.9047, 0.7029, 0.153], ["O", 0.6772, 0.1479, 0.7894], ["Ta", 0.9975, 0.9423, 0.3396], ["O", 0.4603, 0.3432, 0.5685], ["O", 0.7484, 0.2532, 0.6167], ["Ti", 0.4896, 0.6576, 0.7659], ["O", 0.3269, 0.6, 0.4482], ["N", 0.9283, 0.969, 0.5029], ["O", 0.5659, 0.9577, 0.7813], ["O", 0.0954, 0.4969, 0.712], ["O", 0.6497, 0.4136, 0.3967], ["O", 0.2709, 0.4772, 0.2148], ["O", 0.0988, 0.0592, 0.6581], ["Ti", 0.445, 0.6909, 0.4923], ["O", 0.5044, 0.0221, 0.9646], ["O", 0.0217, 0.1515, 0.0612], ["O", 0.9393, 0.3608, 0.7291], ["Ti", 0.6947, 0.8866, 0.7369], ["Ti", 0.1997, 0.5003, 0.062], ["Ta", 0.708, 0.551, 0.4563], ["N", 0.4168, 0.7523, 0.636], ["N", 0.0136, 0.4077, 0.9662], ["O", 0.7501, 0.3457, 0.8605], ["O", 0.2826, 0.7307, 0.2568], ["O", 0.4872, 0.7938, 0.3855], ["N", 0.7273, 0.9909, 0.6104], ["O", 0.3635, 0.1183, 0.4372], ["Ti", 0.9601, 0.4848, 0.6353]]}, "structure_after_r2scan": {"lattice_angstrom": [[12.012, 0.26, -0.045], [0.26, 11.716, 0.024], [-0.045, 0.024, 11.768]], "sites_fractional": [["Ti", 0.5888, 0.284, 0.3459], ["O", 0.5907, 0.1771, 0.47], ["N", 0.3215, 0.6022, 0.0233], ["Ti", 0.2205, 0.8669, 0.1882], ["Ti", 0.1998, 0.1205, 0.719], ["Ti", 0.7186, 0.2651, 0.0866], ["O", 0.7696, 0.565, 0.8702], ["Ti", 0.9823, 0.4897, 0.3493], ["Ti", 0.4034, 0.2002, 0.5488], ["O", 0.6656, 0.4154, 0.0614], ["Ta", 0.0247, 0.781, 0.072], ["N", 0.0721, 0.8573, 0.2248], ["O", 0.8935, 0.1226, 0.7621], ["Ta", 0.6497, 0.1291, 0.6158], ["Ti", 0.4469, 0.2463, 0.9743], ["Ta", 0.6554, 0.0552, 0.9199], ["Ti", 0.813, 0.7183, 0.2677], ["O", 0.2945, 0.0051, 0.2185], ["Ti", 0.4307, 0.0421, 0.7961], ["O", 0.376, 0.1765, 0.85], ["O", 0.7178, 0.7178, 0.4181], ["O", 0.1286, 0.0216, 0.3899], ["O", 0.9525, 0.929, 0.0368], ["Ti", 0.3307, 0.3031, 0.1855], ["O", 0.9862, 0.4241, 0.4921], ["O", 0.7708, 0.0946, 0.0256], ["Ta", 0.1006, 0.3888, 0.8322], ["O", 0.6801, 0.7854, 0.2099], ["O", 0.7556, 0.9299, 0.875], ["N", 0.611, 0.528, 0.7242], ["N", 0.512, 0.3718, 0.8574], ["O", 0.381, 0.7703, 0.8508], ["O", 0.0148, 0.7286, 0.9136], ["O", 0.5968, 0.2021, 0.0006], ["Ti", 0.921, 0.0726, 0.0879], ["O", 0.4518, 0.3163, 0.2941], ["O", 0.2665, 0.2032, 0.6118], ["N", 0.1892, 0.8192, 0.0394], ["O", 0.6718, 0.2329, 0.227], ["Ti", 0.3032, 0.818, 0.7217], ["O", 0.5277, 0.5882, 0.928], ["O", 0.0066, 0.3896, 0.2334], ["N", 0.0858, 0.5948, 0.3642], ["Ti", 0.2519, 0.0953, 0.3419], ["Ti", 0.9427, 0.0081, 0.6564], ["O", 0.8344, 0.5599, 0.3288], ["N", 0.8889, 0.8206, 0.3559], ["O", 0.1667, 0.7568, 0.717], ["O", 0.4878, 0.1126, 0.6544], ["Ta", 0.748, 0.6224, 0.7207], ["O", 0.5386, 0.9936, 0.2192], ["O", 0.7672, 0.7728, 0.6271], ["Ta", 0.6494, 0.4629, 0.9072], ["O", 0.6364, 0.7386, 0.7766], ["O", 0.9198, 0.6296, 0.7117], ["Ti", 0.4936, 0.4266, 0.7059], ["N", 0.3008, 0.9826, 0.7467], ["O", 0.2302, 0.4476, 0.9009], ["O", 0.673, 0.942, 0.4067], ["O", 0.9141, 0.0527, 0.2436], ["N", 0.3927, 0.5383, 0.7549], ["O", 0.9522, 0.8712, 0.729], ["Ti", 0.3922, 0.4955, 0.9183], ["N", 0.7909, 0.5243, 0.584], ["O", 0.8705, 0.2581, 0.1034], ["O", 0.3952, 0.3804, 0.0441], ["O", 0.1866, 0.3369, 0.0979], ["O", 0.1398, 0.2328, 0.8123], ["Ti", 0.5896, 0.8665, 0.3035], ["Ti", 0.3297, 0.7573, 0.0022], ["Ti", 0.8228, 0.2585, 0.7566], ["Ti", 0.4301, 0.0114, 0.1193], ["N", 0.3868, 0.1735, 0.1049], ["O", 0.2335, 0.2359, 0.2896], ["Ta", 0.028, 0.3103, 0.0937], ["Ti", 0.0228, 0.7358, 0.7646], ["O", 0.1065, 0.6148, 0.1066], ["Ta", 0.2348, 0.5989, 0.321], ["O", 0.5635, 0.5922, 0.5], ["Ta", 0.7898, 0.8656, 0.4874], ["O", 0.3993, 0.8551, 0.0979], ["O", 0.9024, 0.7111, 0.1434], ["O", 0.6649, 0.1474, 0.7902], ["Ta", 0.9917, 0.9525, 0.3424], ["O", 0.4565, 0.3392, 0.5761], ["O", 0.7435, 0.2543, 0.6219], ["Ti", 0.4935, 0.6589, 0.7693], ["O", 0.3277, 0.6, 0.45], ["N", 0.9232, 0.9684, 0.5009], ["O", 0.5684, 0.9555, 0.7769], ["O", 0.0909, 0.4967, 0.7088], ["O", 0.6612, 0.4111, 0.3875], ["O", 0.2753, 0.4798, 0.22], ["O", 0.0863, 0.0552, 0.6529], ["Ti", 0.4442, 0.6901, 0.4889], ["O", 0.5029, 0.0164, 0.9634], ["O", 0.0496, 0.1466, 0.0667], ["O", 0.9389, 0.3567, 0.7283], ["Ti", 0.6989, 0.8828, 0.7416], ["Ti", 0.2033, 0.5074, 0.067], ["Ta", 0.7116, 0.5507, 0.448], ["N", 0.4203, 0.7518, 0.6363], ["N", 0.0115, 0.4045, 0.9626], ["O", 0.7527, 0.3322, 0.8749], ["O", 0.2754, 0.7383, 0.2632], ["O", 0.4808, 0.795, 0.3819], ["N", 0.7402, 0.9918, 0.6183], ["O", 0.373, 0.1032, 0.4311], ["Ti", 0.9559, 0.4789, 0.6307]]}, "run_times": ["r²SCAN and HSE06 on the channel's crystal in our DFT code (8 atoms): 8 s on 16 vCPUs (Intel Xeon).", "melt and quench of the insulator on the channel with PET-MAD, 10 runs (277 atoms): 812 to 1,460 s each on 16 vCPUs (AMD EPYC, Intel Xeon).", "r²SCAN relaxation of the stack in our DFT code, 10 runs (373 atoms): 227 to 1,441 s each on 16 vCPUs (AMD EPYC, Intel Xeon).", "melt, quench and vibrations of the glass with PET-MAD, on its energy's gradient, 6 runs (109 atoms): 3,675 to 4,419 s each on 4 vCPUs (AMD EPYC).", "r²SCAN relaxation of the glass in our DFT code, 6 runs (109 atoms): 153 to 516 s each on 16 vCPUs (AMD EPYC, Intel Xeon).", "levels of the glass in our DFT code, once with HSE06 and twice with dielectric-dependent PBE0, 6 runs (109 atoms): 297 to 868 s each on 16 vCPUs (AMD EPYC, Intel Xeon)."]}